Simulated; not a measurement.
{"material": "amorphous Al₅₀Y₃₉Hf₁₁ oxide", "family": "amorphous high-κ oxides", "design": {"base": "Al", "second": "Hf", "second_percent": 11, "third": "Y", "third_percent": 39, "fourth": null, "fourth_percent": 0, "nitrogen": 0}, "nominal_atomic_percent": {"Al": 19.57, "Hf": 4.31, "O": 60.86, "Y": 15.26}, "method": "One cell of this glass, which learned potentials quenched from the melt and DFT then relaxed. One cell's values scatter about the glass's. Springs kept the hot anions from pairing. So fast a quench leaves more disorder than a real glass has, and the composition may really crystallise or unmix. VASP then calculated the cells in r²SCAN+rVV10 at one k-point, without spin. A cell counts as relaxed if no force is over 0.15 eV/Å. A learned potential proposes how the ions follow a strain or a field, and directions in which it slides are pinned. That can leave one cell's modulus a fifth too high. The moduli are Voigt's averages, an upper bound. Neighbours are counted within 1.32 times the cation's usual distance to its three nearest anions, and their means are over the cations. The mean bond length averages each kind of bond's median. The formation energy is from the elements' crystals and molecules, whose runs had their own cutoff and k-meshes, with no correction. The electrons' responses are plain r²SCAN's. The spectrum is of independent electrons on a finer mesh, with the empty bands raised by HSE06's shift. Tauc's line is fitted where α is 30,000 to 200,000 per cm, and no gap is given where it ends well below the cells' lowest transitions. The index is at 633 nm, from ε∞ in a finite field, with that spectrum's dispersion.", "check_against_measurements": {"summary": "Against measurements on dense films and bulk glasses of oxides and oxynitrides, this method's mean error, and its root-mean-square error in a change, were: density 1% low and 5% (45 cases); Young's modulus 18% low and 21% (29 cases); index 1% high and 3% (34 cases); dielectric constant κ 3% low and 37% (76 cases); Tauc gap 13% low and 23% (31 cases, and 1 with no value). Over amorphous materials of all sorts, they were 1% high and 2% for 50 bond lengths, and 1% high and 13% for 53 coordination numbers. No formation energy or thermal conductivity was compared.", "properties": {"density": {"bar": "met", "least_change_taken_as_resolved": "12%"}, "Young's modulus": {"bar": "missed, with an error in a change of 21% (23% among films), against a bar of 11% and 64% for predicting no change", "least_change_taken_as_resolved": "26%"}, "refractive index": {"bar": "missed, with an error in a change of 4.1% among films, against a bar of 3.5% and 19% for predicting no change", "least_change_taken_as_resolved": "7%"}, "dielectric constant κ": {"bar": "missed, with an error in a change of 37% (45% among films), against a bar of 15% and 90% for predicting no change", "least_change_taken_as_resolved": "57%"}, "Tauc gap": {"bar": "missed, with an error in a change of 23%, against a bar of 9% and 39% for predicting no change", "least_change_taken_as_resolved": "26%"}, "mean bond length": {"bar": "missed, with an error in a change of 2.7% among films, against a bar of 2% and 22% for predicting no change", "least_change_taken_as_resolved": "4%"}, "mean coordination number": {"bar": "missed, with an error in a change of 13% (15% among films), against a bar of 10% and 69% for predicting no change", "least_change_taken_as_resolved": "17%"}}}, "atoms_in_the_cell": {"Al": 19, "Hf": 5, "O": 61, "Y": 15}, "density_g_per_cm3": 5.041, "youngs_modulus_gpa": 141.713, "mean_coordination": 5.615, "mean_bond_length_angstrom": 2.094, "formation_energy_ev_per_atom": -3.552, "static_dielectric_constant": 14.235, "refractive_index": 1.872, "tauc_gap_ev": 5.905, "bulk_modulus_gpa": 121.473, "shear_modulus_gpa": 54.273, "electronic_dielectric_constant": 3.427, "hse06_gap_between_levels_at_gamma_ev": 5.519, "failures": [], "structure_from_the_learned_potential": {"cubic_cell_side_angstrom": 10.704, "positions_angstrom": {"Al": [[8.573, 0.692, 6.582], [9.024, 5.276, 9.18], [10.655, 2.417, 8.574], [8.071, 10.66, 9.554], [6.069, 9.522, 8.029], [6.453, 8.332, 5.644], [8.484, 2.567, 10.147], [7.951, 2.352, 4.167], [7.559, 1.102, 1.662], [5.242, 2.603, 2.232], [0.937, 6.92, 4.585], [3.513, 7.573, 5.182], [3.478, 5.561, 10.684], [7.927, 8.312, 0.052], [9.808, 6.842, 2.032], [0.81, 6.938, 10.242], [0.249, 1.332, 3.125], [3.105, 2.069, 4.216], [4.561, 3.646, 5.959]], "Hf": [[5.252, 7.724, 2.564], [2.352, 2.14, 0.472], [0.81, 10.017, 5.937], [5.613, 3.134, 9.685], [2.83, 4.813, 2.81]], "O": [[7.85, 0.65, 3.341], [0.444, 5.768, 5.793], [5.74, 9.833, 6.241], [8.329, 10.599, 0.727], [6.595, 8.91, 3.787], [8.217, 6.575, 10.116], [9.558, 1.184, 9.576], [1.129, 8.663, 10.312], [4.91, 5.207, 9.668], [1.352, 1.689, 4.494], [9.475, 2.127, 7.173], [2.588, 6.402, 4.133], [3.67, 0.513, 3.626], [2.548, 0.198, 0.813], [8.478, 3.918, 5.059], [10.331, 7.418, 3.584], [0.336, 8.7, 7.263], [1.421, 1.878, 9.425], [2.055, 0.09, 7.229], [0.584, 1.96, 1.495], [9.128, 9.095, 9.581], [1.021, 3.333, 7.352], [9.167, 8.348, 1.454], [4.056, 1.911, 5.773], [4.151, 8.891, 1.341], [1.682, 8.588, 4.883], [5.423, 2.929, 7.726], [6.571, 7.846, 7.589], [5.596, 3.706, 0.962], [6.65, 9.493, 9.819], [0.192, 10.316, 2.78], [6.602, 7.693, 1.087], [0.93, 4.42, 3.244], [7.002, 1.553, 9.758], [2.414, 4.249, 0.604], [6.035, 5.883, 2.958], [3.449, 2.711, 2.373], [5.255, 7.048, 5.419], [7.362, 1.583, 5.705], [8.358, 2.659, 1.195], [9.934, 3.722, 9.75], [6.254, 2.717, 3.639], [7.775, 10.415, 7.769], [8.154, 7.754, 5.448], [6.008, 4.682, 5.994], [7.534, 4.023, 9.504], [9.685, 2.432, 3.583], [4.03, 8.656, 3.918], [3.118, 7.316, 6.95], [4.026, 1.908, 9.921], [0.283, 6.122, 0.979], [8.477, 5.476, 7.504], [3.529, 3.887, 4.472], [3.816, 6.199, 1.595], [10.558, 6.302, 8.884], [9.603, 10.465, 5.491], [5.785, 1.027, 1.619], [2.434, 6.49, 9.579], [4.369, 9.767, 8.671], [8.713, 5.472, 2.309], [3.501, 4.456, 7.163]], "Y": [[7.4, 5.733, 4.555], [5.082, 6.145, 7.527], [8.985, 7.747, 7.676], [2.576, 9.657, 2.674], [3.031, 2.009, 7.79], [6.885, 5.499, 0.949], [10.526, 10.233, 0.383], [0.017, 3.616, 5.264], [4.794, 10.439, 0.061], [7.542, 3.502, 7.065], [8.828, 9.271, 3.595], [10.253, 3.945, 1.6], [2.411, 8.882, 8.46], [1.635, 5.493, 7.578], [5.681, 0.336, 4.461]]}}, "structure_relaxed_by_dft": {"cubic_cell_side_angstrom": 10.696, "positions_angstrom": {"Al": [[8.564, 0.693, 6.58], [9.012, 5.275, 9.166], [10.648, 2.424, 8.569], [8.061, 10.652, 9.556], [6.068, 9.521, 8.019], [6.46, 8.323, 5.637], [8.475, 2.567, 10.137], [7.939, 2.345, 4.162], [7.542, 1.103, 1.661], [5.222, 2.593, 2.231], [0.951, 6.923, 4.585], [3.522, 7.579, 5.179], [3.476, 5.558, 10.677], [7.926, 8.3, 0.053], [9.805, 6.836, 2.036], [0.807, 6.932, 10.234], [0.247, 1.326, 3.129], [3.091, 2.067, 4.218], [4.559, 3.638, 5.96]], "Hf": [[5.242, 7.707, 2.562], [2.348, 2.137, 0.474], [0.814, 10.03, 5.906], [5.609, 3.133, 9.679], [2.827, 4.808, 2.812]], "O": [[7.835, 0.647, 3.338], [0.453, 5.771, 5.791], [5.746, 9.824, 6.232], [8.322, 10.591, 0.73], [6.601, 8.886, 3.782], [8.214, 6.556, 10.124], [9.55, 1.188, 9.575], [1.124, 8.657, 10.296], [4.914, 5.205, 9.666], [1.339, 1.677, 4.507], [9.471, 2.123, 7.174], [2.6, 6.401, 4.128], [3.653, 0.517, 3.611], [2.542, 0.188, 0.801], [8.469, 3.908, 5.05], [10.344, 7.42, 3.577], [0.345, 8.701, 7.237], [1.415, 1.875, 9.422], [2.039, 0.099, 7.216], [0.583, 1.955, 1.499], [9.122, 9.087, 9.569], [1.022, 3.333, 7.35], [9.169, 8.34, 1.452], [4.053, 1.902, 5.765], [4.143, 8.87, 1.333], [1.703, 8.587, 4.882], [5.417, 2.921, 7.717], [6.576, 7.845, 7.574], [5.565, 3.696, 0.96], [6.639, 9.472, 9.814], [0.199, 10.303, 2.789], [6.603, 7.683, 1.096], [0.928, 4.408, 3.244], [6.993, 1.551, 9.759], [2.42, 4.24, 0.604], [6.016, 5.86, 2.957], [3.43, 2.708, 2.377], [5.26, 7.042, 5.409], [7.353, 1.579, 5.699], [8.33, 2.667, 1.195], [9.919, 3.727, 9.739], [6.246, 2.719, 3.627], [7.758, 10.424, 7.773], [8.165, 7.757, 5.441], [6.003, 4.677, 5.982], [7.526, 4.022, 9.494], [9.672, 2.427, 3.573], [4.046, 8.67, 3.922], [3.127, 7.316, 6.946], [4.02, 1.906, 9.917], [0.291, 6.112, 0.984], [8.47, 5.471, 7.487], [3.517, 3.881, 4.476], [3.813, 6.199, 1.596], [10.547, 6.299, 8.874], [9.594, 10.464, 5.485], [5.767, 1.019, 1.617], [2.43, 6.482, 9.572], [4.363, 9.784, 8.647], [8.701, 5.478, 2.324], [3.505, 4.458, 7.162]], "Y": [[7.401, 5.725, 4.543], [5.09, 6.141, 7.523], [8.996, 7.741, 7.651], [2.57, 9.637, 2.661], [3.035, 1.991, 7.789], [6.872, 5.483, 0.952], [10.527, 10.231, 0.385], [0.014, 3.618, 5.267], [4.778, 10.424, 0.055], [7.528, 3.497, 7.054], [8.821, 9.265, 3.586], [10.23, 3.936, 1.61], [2.397, 8.883, 8.443], [1.641, 5.489, 7.574], [5.66, 0.32, 4.451]]}}, "run_times": ["melt and quench on the learned potential PET-MAD-S 1.6 (with VASP's single points, to correct its pressure), 6 runs (97 to 100 atoms): 6,516 to 7,230 s each on 4 vCPUs (AMD EPYC).", "r²SCAN+rVV10 relaxation in VASP, 6 runs (97 to 100 atoms): 260 to 553 s each on 16 vCPUs (AMD EPYC, Intel Xeon).", "r²SCAN response to a field in VASP, 4 runs (97 to 100 atoms): 1,407 to 1,651 s each on 16 vCPUs (AMD EPYC).", "r²SCAN+rVV10 force constants in VASP, 4 runs (97 to 100 atoms): 539 to 787 s each on 16 vCPUs (AMD EPYC, Intel Xeon).", "r²SCAN+rVV10 elastic constants in VASP, 6 runs (97 to 100 atoms): 714 to 1,302 s each on 16 vCPUs (AMD EPYC, Intel Xeon).", "HSE06 levels in VASP, 4 runs (97 to 100 atoms): 163 to 250 s each on 16 vCPUs (AMD EPYC, Intel Xeon).", "r²SCAN optical spectrum in VASP, 4 runs (97 to 100 atoms): 579 to 1,053 s each on 16 vCPUs (AMD EPYC, Intel Xeon)."]}